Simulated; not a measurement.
{"formula": "LaRhSi2", "space_group": "Pnma", "property": "plasma frequency and Fermi velocity", "method": {"name": "r²SCAN", "program": "The DFT code and BoltzTraP2 26.3.1", "known_error": "In our tests on 28 metals, its plasma frequencies missed the measured ones by 13% in the median and were mostly too high, most of all in the magnets Fe and FeSn, at 1.7 and 2.6 times the measured."}, "notes": ["BoltzTraP2 interpolated the bands from 805 irreducible k-points. The sums over the Fermi surface are at 300 K, without spin–orbit coupling. The plasma frequency is Drude's, unscreened. All electrons are taken to have one mean free path λ, which isn't calculated. Correlations that make electrons heavier are left out."], "caution": "The crystal's structure or ground state is in some doubt; see the notes after the results.", "values": {"plasma_frequency_eV": 1.94, "rms_fermi_velocity_1e5_m_per_s": 2.44, "resistivity_times_mean_free_path_1e-16_ohm_m2": 35.4, "lowest_plasma_frequency_eV": 1.38, "highest_plasma_frequency_eV": 2.2, "resistivity_times_mean_free_path_along_best_axis_1e-16_ohm_m2": 29.2, "resistivity_times_mean_free_path_along_worst_axis_1e-16_ohm_m2": 58.9}, "structure": {"cell": {"a": 7.183, "b": 4.115, "c": 10.34}, "sites": [["La", "4c", 0.1458, 0.25, 0.1268], ["Rh", "4c", 0.4987, 0.25, 0.8841], ["Si", "4c", 0.1652, 0.25, 0.8212], ["Si", "4c", 0.1809, 0.25, 0.4235]], "relaxed_in": "r²SCAN", "starting_structure": "a calculated one from the Alexandria database"}, "ground_state": {"method": "r²SCAN", "program": "dft", "energy_above_hull_meV_per_atom": 28, "magnetic_order": "none"}, "notes_on_the_results": {"notes": ["The plasma frequency is 2.20 eV along b, 2.12 along a and 1.38 along c, with a root mean square of 1.94. On their own k-mesh, these sums have 0.46 states per eV and atom at the Fermi level.", "The resistivity times λ is 29.2 × 10⁻¹⁶ Ω m² along b, 29.8 along a and 58.9 along c, with a harmonic mean of 35.4.", "The remaining notes are on the crystal's structure and ground state.", "Another structure of this formula, one built by analogy with a form of PrRhSi₂, in space group Cmcm, lies 23 meV per atom below the crystal."]}, "run_times": {"this_property": ["r²SCAN single point with band energies, 7 runs (16 atoms, 168 k-points): from 11 s (bands at 54 k-points) to 59 s (bands at 805 k-points) on 16 vCPUs, summing to 3.4 min.", "BoltzTraP2, band interpolation and Boltzmann transport, 4 runs (16 atoms, 8 bands): from 2 s (54 irreducible k-points) to 5 s (805 irreducible k-points) on 4 vCPUs (Intel Xeon), summing to 12 s.", "Together these used 55 vCPU-minutes."]}}